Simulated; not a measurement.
{"formula": "Sr3TiVO7", "space_group": "I4mm", "property": "infrared spectrum", "method": {"name": "r²SCAN+U (U = 1.4 eV on Ti and 1 eV on V), from the harmonic vibrations at Γ and the Born charges, with those charges from Berry phases, and with the electronic permittivity in PBEsol+U (U = 2.4 eV on V)", "program": "dft", "known_error": "In our tests of r²SCAN on 200 measured infrared and Raman lines of 41 crystals, half of the frequencies were within 1.6% and nine in ten within 7%, soft ones worst, but no intensity was compared with a measurement; none of those tests was on a magnet."}, "notes": ["By symmetry, the optical modes are 2B1, seen in Raman spectra alone; and 9A1 + 11E, seen in both Raman and infrared spectra.", "Only a few kinds of bond are examined in naming a mode's motion, so it may also stretch others.", "The magnetic order has less symmetry than the atoms, and the modes are averaged over its domains, so any splitting that it causes is left out.", "The lines are at their harmonic, transverse frequencies. Stability away from Γ wasn't calculated. Intensities are areas, averaged over directions and for a mole of the formula as it's written. A relative one has the largest as 100, and is null where symmetry forbids the line. Brackets give the direction of the field that is absorbed. Only the main shares of the kinetic energy are given.", "The remaining notes are on the crystal's structure and ground state.", "r²SCAN+U can choose the wrong magnetic order, or give one to a crystal that really has none.", "A U can give moments to a compound with one d electron that really has none, as it does the metal SrVO₃, and VO₂, whose ions really pair."], "caution": "The crystal's structure or ground state is in some doubt; see the notes after the results.", "structure": {"cell": {"a": 3.911, "c": 20.034}, "sites": [["Sr", "2a", 0, 0, 0], ["Sr", "2a", 0, 0, 0.1766], ["Sr", "2a", 0, 0, 0.365], ["Ti", "2a", 0, 0, 0.7778], ["V", "2a", 0, 0, 0.5828], ["O", "2a", 0, 0, 0.4893], ["O", "2a", 0, 0, 0.6779], ["O", "2a", 0, 0, 0.8747], ["O", "4b", 0, 0.5, 0.0844], ["O", "4b", 0, 0.5, 0.276]], "relaxed_in": "r²SCAN+U (U = 1.4 eV on Ti and 1 eV on V)", "starting_structure": "a calculated one, made by putting other elements into a structure from the Materials Project or the Crystallography Open Database and relaxing it with the learned potential PET-OMat"}, "values": {"infrared_active_lines": 20, "strongest_line_cm-1": 130, "its_intensity_km_per_mol": 6663, "total_intensity_km_per_mol": 18746, "highest_polar_longitudinal_frequency_cm-1": 729, "lines": [{"frequency_cm-1": 86, "symmetry": "E (⊥ c)", "relative_intensity": 0, "raman_active": true, "kinetic_energy": "Sr 69%"}, {"frequency_cm-1": 104, "symmetry": "E (⊥ c)", "relative_intensity": 10, "raman_active": true, "kinetic_energy": "Sr 92%"}, {"frequency_cm-1": 130, "symmetry": "E (⊥ c)", "relative_intensity": 100, "raman_active": true, "kinetic_energy": "O 73%, Sr 24%"}, {"frequency_cm-1": 166, "symmetry": "A1 (∥ c)", "relative_intensity": 0, "raman_active": true, "kinetic_energy": "Sr 88%"}, {"frequency_cm-1": 176, "symmetry": "E (⊥ c)", "relative_intensity": 8, "raman_active": true, "kinetic_energy": "Ti 46%, O 26%, Sr 25%"}, {"frequency_cm-1": 182, "symmetry": "A1 (∥ c)", "relative_intensity": 0, "raman_active": true, "kinetic_energy": "Sr 90%"}, {"frequency_cm-1": 188, "symmetry": "E (⊥ c)", "relative_intensity": 10, "raman_active": true, "kinetic_energy": "O 65%, Ti 27%", "motion": "stretches Ti–O"}, {"frequency_cm-1": 192, "symmetry": "E (⊥ c)", "relative_intensity": 4, "raman_active": true, "kinetic_energy": "V 51%, Sr 25%, O 23%"}, {"frequency_cm-1": 198, "symmetry": "A1 (∥ c)", "relative_intensity": 11, "raman_active": true, "kinetic_energy": "Sr 52%, O 33%"}, {"frequency_cm-1": 246, "symmetry": "A1 (∥ c)", "relative_intensity": 0, "raman_active": true, "kinetic_energy": "O 36%, V 33%, Ti 22%"}, {"frequency_cm-1": 253, "symmetry": "E (⊥ c)", "relative_intensity": 2, "raman_active": true, "kinetic_energy": "O 98%"}, {"frequency_cm-1": 280, "symmetry": "E (⊥ c)", "relative_intensity": 4, "raman_active": true, "kinetic_energy": "O 96%"}, {"frequency_cm-1": 293, "symmetry": "B1", "relative_intensity": null, "raman_active": true, "kinetic_energy": "O 100%"}, {"frequency_cm-1": 323, "symmetry": "B1", "relative_intensity": null, "raman_active": true, "kinetic_energy": "O 100%"}, {"frequency_cm-1": 325, "symmetry": "A1 (∥ c)", "relative_intensity": 68, "raman_active": true, "kinetic_energy": "O 44%, Ti 33%, V 22%", "motion": "stretches Ti–O and V–O"}, {"frequency_cm-1": 344, "symmetry": "E (⊥ c)", "relative_intensity": 22, "raman_active": true, "kinetic_energy": "O 82%, V 18%"}, {"frequency_cm-1": 497, "symmetry": "A1 (∥ c)", "relative_intensity": 0, "raman_active": true, "kinetic_energy": "O 83%"}, {"frequency_cm-1": 503, "symmetry": "A1 (∥ c)", "relative_intensity": 8, "raman_active": true, "kinetic_energy": "O 98%"}, {"frequency_cm-1": 518, "symmetry": "E (⊥ c)", "relative_intensity": 0, "raman_active": true, "kinetic_energy": "O 100%", "motion": "stretches V–O and Ti–O"}, {"frequency_cm-1": 536, "symmetry": "E (⊥ c)", "relative_intensity": 32, "raman_active": true, "kinetic_energy": "O 100%", "motion": "stretches Ti–O and V–O"}, {"frequency_cm-1": 649, "symmetry": "A1 (∥ c)", "relative_intensity": 0, "raman_active": true, "kinetic_energy": "O 74%", "motion": "stretches V–O and Ti–O"}, {"frequency_cm-1": 704, "symmetry": "A1 (∥ c)", "relative_intensity": 1, "raman_active": true, "kinetic_energy": "O 98%", "motion": "stretches V–O and Ti–O"}]}, "ground_state": {"method": "r²SCAN+U", "program": "dft", "energy_above_hull_meV_per_atom": 4, "magnetic_order": "antiferromagnetic", "kind_of_order_is_decided_in_this_method": false}, "notes_on_the_results": {"notes": ["HSE06 gave no electronic permittivity. In HSE06 the crystal doesn't keep its magnetic order. So PBEsol stood in for HSE06, with a U of 2.4 eV on V. In our tests PBEsol+U's value was 8 to 34% above HSE06's in seven magnets, and 81% in one with a narrow gap, so it doesn't compare well with another crystal's in HSE06.", "The Born charges, as means over directions and each element's atoms, are 2.50 for Sr, 6.51 for Ti, 6.12 for V and −2.88 for O. A line's dipole needn't follow from the mean Born charges, since their principal values run from 2.11 to 3.05 for Sr and from −5.41 to −1.53 for O.", "The remaining notes are on the crystal's structure and ground state.", "The magnetic order is undecided, since a last start reached a state below the one that is given, and no other orders were tried there.", "Relaxed from bonds that are long and short in turn from ion to ion, which the starting structure's symmetry forbids, the crystal reaches a state with parallel spins that lies 23 meV per V below the state that is given, with a gap of about 0.6 eV. That shifts atoms by up to 0.06 Å, and the gain includes any tilts or other moves that come with it. So it would distort, and the values are the undistorted crystal's."]}, "run_times": {"this_property": ["r²SCAN+U finite-difference Γ-point phonons with their ground state, 2 runs (24 atoms, spin-polarised): 83 min (72 k-points) and 3.1 h (320 k-points) on 16 vCPUs (AMD EPYC).", "r²SCAN+U single point with Berry-phase polarisation, 31 runs (24 atoms, 7×7×7 k-mesh, spin-polarised): 40 s to 5.9 min each on 16 vCPUs (AMD EPYC), summing to 80 min.", "HSE06 single point (24 atoms, 32 k-points, spin-polarised): 14 min on 16 vCPUs (AMD EPYC).", "PBEsol+U single point, 4 runs (24 atoms, spin-polarised): from 15 s (24 k-points, light settings) to 24 s (32 k-points) on 4 vCPUs, summing to 85 s.", "PBEsol+U single point (24 atoms, 128 k-points, spin-polarised): 20 s on 16 vCPUs (AMD EPYC).", "PBEsol+U search for the lowest filling of the orbitals, 2 runs (24 atoms, 15 k-points, spin-polarised, light settings): 15 s to 2.0 min each on 4 vCPUs.", "PBEsol+U single point with band energies, 2 runs (24 atoms, 128 k-points, spin-polarised): 27 s (bands at 12 k-points) and 42 s (bands at 79 k-points) on 16 vCPUs (AMD EPYC).", "PBEsol+U DFPT permittivity and Born charges with their ground state (24 atoms, 128 k-points, 256-point k-mesh for the field's response in a reduced basis, spin-polarised): 5.5 min on 32 vCPUs (AMD EPYC).", "Together these used 100 vCPU-hours."]}}